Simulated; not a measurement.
{"formula": "Cu2MoO4", "space_group": "Fd-3m", "property": "elastic stiffness", "method": {"name": "r²SCAN, from the stresses under strains of about 1% with the atoms relaxed, at 0 K", "program": "dft", "known_error": "In our tests of r²SCAN on semiconductors and insulators without moments, the bulk modulus was typically 6% from the measured one (167 crystals), and the shear modulus 4%, mostly too high (57)."}, "notes": ["The constants are the independent ones, in Voigt's notation.", "The remaining notes are on the crystal's structure and ground state.", "r²SCAN binds monovalent Cu in oxides too weakly against divalent Cu and the metal, by about 0.1 eV for each Cu atom in our test against measurement. So it makes Cu₂O unstable against CuO and Cu, though the real one is stable.", "r²SCAN puts Cu's and Ag's filled d levels too high, so such a compound's gap is typically 0.8 to 1.5 eV too narrow, and can close."], "structure": {"origin_choice": 2, "cell": {"a": 8.577}, "sites": [["Cu", "16c", 0, 0, 0], ["Mo", "8b", 0.375, 0.375, 0.375], ["O", "32e", 0.2531, 0.2531, 0.2531]], "relaxed_in": "r²SCAN", "starting_structure": "a calculated one from the Open Quantum Materials Database"}, "values": {"bulk_modulus_GPa": null, "shear_modulus_GPa": null, "young_modulus_GPa": null, "poisson_ratio": null, "elastically_stable": false, "elastic_constants_GPa": {"C11": 105, "C12": 135, "C44": 26.4}, "density_g_per_cm3": 6.04}, "ground_state": {"method": "r²SCAN", "program": "dft", "energy_above_hull_meV_per_atom": 104, "magnetic_order": "none"}, "notes_on_the_results": {"notes": ["The crystal is mechanically unstable, and has no moduli: a strain in the proportions ε₁ = ε₂ = −0.5, ε₃ = 1 lowers its energy."]}, "run_times": {"this_property": ["r²SCAN relaxation in a fixed cell for the elastic constants, 2 runs (14 atoms, 5×5×5 k-mesh, 5 steps): 16 s each on 16 vCPUs (AMD EPYC).", "r²SCAN relaxation in a fixed cell for the elastic constants (14 atoms, 5×5×5 k-mesh, 1 step): 8 s on 4 vCPUs (AMD EPYC).", "Together these used 9.1 vCPU-minutes."]}}